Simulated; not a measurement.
{"formula": "TiCl3", "space_group": "C2/m", "property": "magnetic ground state among collinear orders", "method": {"name": "r²SCAN+U+rVV10 (U = 1.4 eV on Ti)", "program": "dft", "known_error": "On oxides and halides with a U in our tests, it told rightly whether a magnet has a net moment or is an antiferromagnet in 158 of 184, missed measured ordered moments by 0.3 μB on average, and gave an order to 10 of 11 that really have none. Its competing phases and elements may have used any of our builds. Put on one zero, their energies agreed within 0.13 meV per atom in nine of ten, but about one magnetic run in fifty ended in another state."}, "notes": ["The moments are spins alone, and a site's is that within a sphere whose radius is about 0.4 of its atom's shortest bond.", "A measured crystal that otherwise matches it is reported with a distortion to a lower symmetry, which the calculated one lacks.", "In our tests on five chlorides and bromides, the gap in r²SCAN with a U was up to 1.5 eV too narrow.", "A U can give moments to a compound with one d electron that really has none, as it does the metal SrVO₃, and VO₂, whose ions really pair."], "caution": "Some of these results are doubtful; see the notes after them.", "structure": {"cell": {"a": 6.115, "b": 10.841, "c": 6.133, "beta": 107.6}, "sites": [["Ti", "4g", 0, 0.1607, 0], ["Cl", "4i", 0.2228, 0, 0.2433], ["Cl", "8j", 0.2461, 0.1764, 0.7653]], "relaxed_in": "r²SCAN+U+rVV10 (U = 1.4 eV on Ti)", "starting_structure": "a measured one from the Crystallography Open Database"}, "values": {"magnetic_order": "antiferromagnetic", "kind_of_order_is_decided_in_this_method": false, "net_moment_μB_per_formula_unit": 0.0, "site_moments_μB": {"Ti": [0.82, -0.82]}, "list_of_orders": [{"order": "the ground state's order (spins opposed in all of the Ti–Ti pairs at 3.55 Å, none at 3.61 Å and half at 6.12 Å)", "energy_meV_per_magnetic_atom": -1.9}, {"order": "spins opposed in all of the Ti–Ti pairs at 3.55 Å, none at 3.61 Å and none at 6.12 Å", "energy_meV_per_magnetic_atom": -1.9}, {"order": "spins opposed in all of the Ti–Ti pairs at 3.55 Å, half at 3.61 Å and half at 6.12 Å", "energy_meV_per_magnetic_atom": -1.5}, {"order": "spins opposed in all of the Ti–Ti pairs at 3.55 Å, half at 3.61 Å and all at 6.12 Å", "energy_meV_per_magnetic_atom": -1.3}, {"order": "parallel spins", "energy_meV_per_magnetic_atom": 0}]}, "ground_state": {"method": "r²SCAN+U+rVV10", "program": "dft", "energy_above_hull_meV_per_atom": 0}, "notes_on_the_results": {"notes": ["By their coarse meshes of k-points, the list's energies can be several meV off.", "The crystal's relaxation began in space group C2/m with 24 atoms in the primitive cell, and ended within 0.03 Å of a smaller cell in that group.", "The magnetic order is undecided, since the lowest states are too close to rank with confidence. One of them has a net moment of 0.3 μB per formula unit, and the values are for another. Spins are opposed in all of the Ti–Ti pairs at 3.48 Å and in none at 3.62 Å.", "This is the lowest state found from 19 collinear starts. The list's distances and energies, per Ti, are from rougher runs with fewer k-points, on the structure relaxed from parallel spins. With the two compared states relaxed and with the full k-points, this state lies 5.1 meV per Ti below parallel spins. In the rougher runs, an opposed order at −1.2 meV per Ti has a gap in r²SCAN+U+rVV10 that is 0.29 eV wider than parallel spins'. The list leaves out further states, from −1.2 up.", "The electrons with a U may settle in several states, and this is the lowest that a search found in this cell. A run that starts from free atoms' orbitals, with high parallel spins, ends instead in a metal. That lies 3 meV per atom above the lowest state that a search of the orbitals finds, with both on a starting guess that a learned potential had relaxed and DFT hadn't."]}}